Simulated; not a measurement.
{"property": "local vibrational modes of a defect", "host": "germanium", "formula": "Ge", "defect": "Sb on a site of Ge paired with an interstitial H", "symbol": "Sb_Ge–H_i", "charge": "0", "space_group_of_the_host": "Fd-3m", "series": ["Local modes of an interstitial H paired with another defect, in germanium", "Local modes of Sb_Ge–H_i in germanium, by charge", "Local modes of Sb_Ge–H_i(0) across hosts"], "method": "Every value is calculated by DFT, and not measured, in the plane-wave PAW program VASP 6.6.1, and is in the meta-GGA r²SCAN unless it's under another method's name. The cell has 64 sites, on the measured lattice (at 298 K, doi:10.1107/S0021889875010965), with a shifted 2×2×2 k-mesh, a cutoff of 500 eV and the PAW files Ge_d, H_GW and Sb_GW. Each run began with a rough one in PBEsol. The form and spin that it starts from were the lowest at this charge in HSE06, in a search of many sites, shapes and spins in our DFT code, on an earlier build, in which this charge is stable for some Fermi levels. That leaves out states whose carrier spreads into the host's bands. Such a search misses a lower form in about 4% of cases. r²SCAN relaxed that start, and moved the light atom (H#1) by ±0.02 Å along three axes. The other force constants began as the perfect supercell's in r²SCAN, with guessed springs for new bonds. Those that a local mode needs were then calculated, by further moves along it, until at least 95% of it lay along calculated moves. That analysis is by our own code. To compare methods, r²SCAN, the screened hybrid HSE06 and the GGAs PBEsol and RPBE were each set to relax the defect in a cell of 64 sites with one k-point, and to move it there along the highest of those modes, up to three (only the highest of a degenerate set), allowing for a small change in their shape. All keep that one lattice. Each method's own would change its values. A stretch's anharmonic levels solve Schrödinger's equation on r²SCAN's curve along that mode alone. That leaves out its coupling to bends, rotation and the neighbours' own motion, which matters most for H between two atoms or in a strong hydrogen bond. There is no dispersion term, spin–orbit coupling, temperature or zero-point expansion of the lattice.", "lab_check": "For modes of H, r²SCAN passed a check against 43 measured lines, mostly stretches, in Si, Ge, III–V and II–VI compounds and oxides. Taking the anharmonic fundamental where one is given, it was 3.3% off on average and 12% at worst, and its changes between defects in one host were 15% off, with the right sign in all 61 that were over 3%. Ten of those stretches have only a harmonic value, which was 5% too high on average. With the same anharmonic shifts, HSE06 was about 4% off (mostly too high), PBEsol 6% (mostly too low) and RPBE 3%. Over both H and heavier atoms, 45 isotope shifts were 4.6% off. Most of the measured lines were read in abstracts, reviews and tables, and no mode in a gap of the host's bands was among them.", "known_error": "No larger cell was tried in this host. In silicon, a cell of this size with this k-mesh mostly gave wavenumbers up to 3% lower than one of 216 sites, and another structure for H beside Pt or Ag. Harder PAW files at 950 eV changed 115 defects' modes by 0.5% on average and 7% at most. Moving every atom changed three defects' by at most 0.2%. A mode near a band's edge can count as local in one cell and not in another, and one can be missed if it's weakly localised, above all in a gap, or if it lies mostly on a displaced neighbour. Under 1,000 cm⁻¹ HSE06's values, which come from its forces, are now and then rough. ", "definitions": "A local mode here lies outside the perfect crystal's phonon bands (over 1% above their top, or in a gap and 2.5% clear of them), and has at least 30% of its kinetic energy on the light atoms and their neighbours. The defect's other atoms may have modes of their own, which are given apart, and only where they were calculated and lie over 2% above the bands. The point group is that of the atoms within about 3 Å of the defect, to 0.05 Å. Modes that it makes degenerate are given as one, at their mean, since the cell's shape and its k-points can split them, and can lower the point group too. Wavenumbers are harmonic unless they're called anharmonic, and are for each element's commonest isotope. Whether a mode shows in infrared absorption or Raman scattering isn't calculated. A light atom's force constants and own wavenumbers are with every other atom held, along its three principal axes, and aren't lines of a spectrum. Its quartiles are those of the wavenumbers among which its kinetic energy along that axis is shared once all atoms move. Inside the host's bands these are rough, since they rest mostly on the perfect crystal's force constants, and are no sharp lines. A small v is a vacancy.", "notes": ["A light atom's bond is 0.9% off that of the search, whose cell had 216 sites, so this cell may be too small for it."], "structure_in_r²SCAN": {"shape": "One H lies between the sites, with 1 Ge at 1.60 Å. One Sb lies on a 4-fold site of Ge, with 4 Ge at 2.62 to 3.00 Å. Those two atoms are 4.60 Å apart.", "point_group": "C3v", "atoms_Å": {"H#1": "0.000 0.000 0.000", "Ge#2": "0.924 0.925 -0.925", "Sb#3": "2.653 2.655 -2.655"}, "largest_force_left_eV/Å": 0.002}, "electrons_in_r²SCAN": {"net_spin_μB": 0, "least_gap_within_one_spin_at_the_k_point_eV": 0.89, "energies_of_other_net_spins_above_it_unrelaxed_with_64_sites_and_one_k_point_eV": {"2 μB": 0.9}}, "top_of_the_host's_phonon_bands_in_r²SCAN": "297 cm⁻¹, from the force constants of a perfect cell of 216 sites.", "local_modes": [{"r²SCAN_wavenumber_cm⁻¹": 1729, "degeneracy": 1, "lies": "483% above the host's phonon bands", "motion": "It mainly stretches Ge#2–H#1.", "shares_of_its_kinetic_energy": {"H#1": 0.99}, "moves_for_a_longest_of_1": {"H#1": "-0.58 -0.58 0.58"}, "changes_of_bonds_with_those_moves": {"H#1–Ge#2": 1.01}, "direction_of_H#1's_move": "0° from a ⟨111⟩ direction", "isotopes_in_r²SCAN": [{"change": "D in place of H at H#1", "wavenumber_cm⁻¹": 1229, "shift_cm⁻¹": -500.5, "ratio_of_H's_to_D's": 1.407}], "anharmonic_in_r²SCAN": {"fundamental_cm⁻¹": 1643, "change_from_the_harmonic_%": -5.0, "first_overtone_cm⁻¹": 3202, "fundamental_with_D_cm⁻¹": 1185, "ratio_of_H's_to_D's": 1.387, "change_in_Ge#2–H#1_in_Å_and_energy_in_eV": ["-0.356 1.289", "-0.178 0.235", "0.000 0.000", "0.178 0.131", "0.356 0.403", "0.535 0.712"]}, "by_method_with_64_sites_and_one_k_point_cm⁻¹": {"r²SCAN": 1732, "HSE06": 1707, "PBEsol": 1586, "RPBE": 1628}, "methods'_range_as_%_of_their_mean": 8.7}, {"r²SCAN_wavenumber_cm⁻¹": 756, "degeneracy": 2, "split_in_this_cell_into_cm⁻¹": [757, 754], "lies": "155% above the host's phonon bands", "motion": "H#1 moves across its bond to Ge#2: a bend, or wag.", "shares_of_its_kinetic_energy": {"H#1": 0.99}, "isotopes_in_r²SCAN": [{"change": "D in place of H at H#1", "wavenumber_cm⁻¹": 536, "shift_cm⁻¹": -219.5, "ratio_of_H's_to_D's": 1.41}], "by_method_with_64_sites_and_one_k_point_cm⁻¹": {"r²SCAN": 771, "HSE06": 776, "PBEsol": 703, "RPBE": 724}, "methods'_range_as_%_of_their_mean": 9.8}], "light_atoms_in_r²SCAN": [{"atom": "H#1", "neighbours_Å": {"Ge#2": 1.602}, "principal_axes": [{"axis": "-0.58 -0.58 0.58", "force_constant_eV/Å²": 11.0, "own_wavenumber_cm⁻¹": 1721, "quartiles_cm⁻¹": [1730, 1730, 1730]}, {"axis": "-0.76 0.63 -0.13", "force_constant_eV/Å²": 2.11, "own_wavenumber_cm⁻¹": 755, "quartiles_cm⁻¹": [760, 760, 760]}, {"axis": "0.29 0.52 0.81", "force_constant_eV/Å²": 2.1, "own_wavenumber_cm⁻¹": 753, "quartiles_cm⁻¹": [750, 750, 750]}], "harmonic_zero_point_energy_saved_by_D_meV": 58}], "bonds_by_method_with_64_sites_and_one_k_point_Å": {"H#1–Ge#2": {"r²SCAN": 1.595, "HSE06": 1.603, "PBEsol": 1.625, "RPBE": 1.616}}, "host_crystal": {"primitive_cell_Å": ["0.0000 2.8289 -2.8289", "-2.8285 -2.8288 0.0000", "0.0000 2.8289 2.8289"], "supercell_matrices": {"64 sites": [[2, 4, 2], [2, 0, 2], [2, 0, -2]]}}, "run_times": ["r²SCAN relaxation, force constants and local modes, in VASP, in the small cell, on a 2×2×2 k-mesh (65 atoms): 3,684 s on 32 vCPUs (AMD EPYC).", "r²SCAN relaxation and displacements, in VASP, in the small cell (65 atoms): 1,544 s on 16 vCPUs (AMD EPYC).", "HSE06 relaxation and displacements, in VASP, in the small cell (65 atoms): 3,285 s on 32 vCPUs (AMD EPYC).", "PBEsol relaxation and displacements, in VASP, in the small cell (65 atoms): 1,095 s on 16 vCPUs (AMD EPYC).", "RPBE relaxation and displacements, in VASP, in the small cell (65 atoms): 852 s on 16 vCPUs (AMD EPYC).", "r²SCAN single point at another spin, in VASP, in the small cell (65 atoms): 232 s on 32 vCPUs (AMD EPYC)."]}